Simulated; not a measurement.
{"formula": "NaCr2Cl6", "space_group": "C2/m", "property": "electric field gradients and quadrupole couplings", "method": {"name": "r²SCAN+U (U = 1 eV on Cr)", "program": "dft", "known_error": "In our tests on 74 crystals, none a known magnet or with a U, 83 quadrupole couplings lay typically 10% from the measured ones, but small ones can be far off, and in four salts with nearly degenerate d orbitals Fe's Mössbauer splittings were mostly 1.6 to 3 times too large."}, "notes": ["The gradients are for atoms at rest. Vzz is the tensor's principal value of largest size. A coupling is the size of eQVzz/h, for the isotope's tabulated quadrupole moment Q (Stone, IAEA, INDC(NDS)-0833, 2021). A site's number counts its element's sites in the structure's order.", "The gradients are those of the magnetic state, whose order, uneven filling of the orbitals or slight distortion can give a site a gradient or an asymmetry that the structure's symmetry forbids. Where it makes a site's atoms differ, the largest is given. An NQR line leaves out the hyperfine field of that order, which would split it.", "The remaining notes are on the crystal's structure and ground state.", "In our tests on five chlorides and bromides, the gap in r²SCAN with a U was up to 1.5 eV too narrow.", "r²SCAN+U can choose the wrong magnetic order, or give one to a crystal that really has none.", "With a U, an order of the d orbitals can distort a crystal far more than it really does."], "caution": "Some of these results are doubtful; see the notes after them.", "structure": {"cell": {"a": 6.178, "b": 11.111, "c": 6.081, "beta": 90.36}, "sites": [["Na", "2a", 0, 0, 0], ["Cr", "4h", 0, 0.3302, 0.5], ["Cl", "4i", 0.3555, 0, 0.7157], ["Cl", "8j", 0.1878, 0.1816, 0.272]], "relaxed_in": "r²SCAN+U (U = 1 eV on Cr)", "starting_structure": "a calculated one from the Alexandria database"}, "values": {"sites": {"Na": {"Vzz_1e21_V_per_m2": -0.38, "asymmetry": 0.46, "isotope": "23Na", "quadrupole_coupling_size_MHz": 0.957, "highest_NQR_line_MHz": 0.496}, "Cr": {"Vzz_1e21_V_per_m2": 5.24, "asymmetry": 0.01, "isotope": "53Cr", "quadrupole_coupling_size_MHz": 19.0, "highest_NQR_line_MHz": 9.5}, "Cl1": {"Vzz_1e21_V_per_m2": 11.2, "asymmetry": 0.89, "Vzz_axis": "along b", "isotope": "35Cl", "quadrupole_coupling_size_MHz": 22.1, "highest_NQR_line_MHz": 12.4}, "Cl2": {"Vzz_1e21_V_per_m2": -10.8, "asymmetry": 0.3, "Vzz_axis": "at 88° to its shortest bond (to Cr)", "isotope": "35Cl", "quadrupole_coupling_size_MHz": 21.3, "highest_NQR_line_MHz": 10.8}}}, "ground_state": {"method": "r²SCAN+U", "program": "dft", "energy_above_hull_meV_per_atom": 25, "magnetic_order": "ferromagnetic", "kind_of_order_is_decided_in_this_method": false}, "notes_on_the_results": {"notes": ["By Löwdin's projections, Cl1's p orbital along the axis of Vzz holds 1.73 electrons, and the two across it 1.91 each on average; Cl2's p orbital along the axis of Vzz holds 1.95 electrons, and the two across it 1.79 each on average. These counts move charge from anions to cations, so they compare only between sites with like neighbours, and to about 0.03 electron. In our tests an imbalance of under 0.2 electron followed the gradient poorly.", "Where the asymmetry is near 1, Vzz's sign and axis say little.", "The remaining notes are on the crystal's structure and ground state.", "The crystal's relaxation began in space group P-31m with 9 atoms in the primitive cell, and didn't keep that symmetry.", "The magnetic order is undecided, since the lowest states are too close to rank with confidence.", "The electrons with a U may settle in several states, and this is the lowest that a search found in this cell."]}, "run_times": {"this_property": ["r²SCAN+U single point with electric field gradients, 2 runs (9 atoms, spin-polarised): 70 s (972 k-points) and 2.6 min (1,890 k-points) on 16 vCPUs (Intel Xeon).", "r²SCAN+U single point (9 atoms, 432 k-points, spin-polarised): 38 s on 16 vCPUs (Intel Xeon).", "Together these used 71 vCPU-minutes."]}}